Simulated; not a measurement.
{"formula": "MnNiAs", "space_group": "P-62m", "property": "magnetic moments under pressure", "method": {"name": "r²SCAN, from cells of slightly less and more volume with the shape and atoms relaxed, at 0 K", "program": "dft", "known_error": "In our tests of r²SCAN on three strongly magnetic metals, the net moment's fall with pressure was within 12% of the measured one in two of them, but three times too small in YFe₂, and in 29 crystals whose d ln m/d ln V was 1 or more, another meta-GGA found no magnetic order in half, and typically differed by a factor of two in the rest."}, "notes": ["r²SCAN can give V, Cr or Mn moments that are too large, or that the real metal lacks, and may then make it far too soft. In one test, on ten metals in which a third or more of the atoms were of those elements and had at least 1 μB, three bulk moduli were 24 to 43% below the measured ones, and the rest within 18%.", "The remaining notes are on the crystal's structure and ground state.", "A real form can lie above another if it is made at high pressure or temperature. DFT can also misrank two forms, as r²SCAN puts rutile above anatase, and hcp Co above bcc.", "r²SCAN can give a metal moments that are too large, or that the real one lacks, and can choose the wrong order.", "r²SCAN's large moments on Mn made several metals' volumes over 5% too large in our tests."], "caution": "The crystal's structure or ground state is in some doubt; see the notes after the results.", "values": {"log_moment_slope_with_log_volume": 0.8, "hydrostatic_bulk_modulus_GPa": 117}, "structure": {"cell": {"a": 6.156, "c": 3.751}, "sites": [["Mn", "3f", 0.4139, 0, 0], ["Ni", "3g", 0.7525, 0, 0.5], ["As", "1a", 0, 0, 0], ["As", "2d", "1/3", "2/3", 0.5]], "relaxed_in": "r²SCAN", "starting_structure": "a calculated one from the Materials Project"}, "ground_state": {"method": "r²SCAN", "program": "dft", "energy_above_hull_meV_per_atom": 18, "magnetic_order": "antiferromagnetic"}, "notes_on_the_results": {"notes": ["With 2% less and more volume (steps of 0.02 in ln V), and the shape and atoms relaxed, in the same magnetic order, the pressure changes by +2.46 and −2.24 GPa, which is a bulk modulus of 117 GPa. Each 1% of volume changes a by 0.31% and c by 0.38%.", "The integral of the spin density's size, which is 1.47 μB per atom, changes by −1.60% when squeezed and by +1.60% when stretched, so d ln m/d ln V is 0.80.", "The remaining notes are on the crystal's structure and ground state.", "The crystal lies 18 meV per atom above another structure of this formula, one built by analogy with a form of MnNiSb, in space group F-43m.", "A non-collinear magnetic order, of which none was calculated, is likely to be lower.", "In its magnetic order, a distortion shifts atoms by up to 0.01 Å, which is averaged out in the structure that is given."]}, "run_times": {"this_property": ["r²SCAN relaxation in a fixed cell, 6 runs (18 atoms, 352 k-points, spin-polarised): from 2.8 min (2 steps) to 8.4 min (5 steps) on 16 vCPUs (AMD EPYC), summing to 33 min."]}}